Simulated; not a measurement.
{"formula": "Mg2TeSe", "space_group": "I-42d", "property": "point defect", "of": {"defect": "F on Se's site"}, "method": {"name": "HSE06 supercell at one k-point, with the atoms held where r²SCAN+rVV10 left them after a search in PBEsol, and corrected for its size", "program": "VASP 6.6.1, with our DFT code for the band gap and the permittivities, and pydefect 0.10.1 for the correction", "known_error": "Twenty donors' levels were 0.13 eV from measured ones on average, but the eight deeper than 0.1 eV were 0.3 off and the worst 1.2."}, "notes": ["Charges from +1 to −1 were calculated, in a supercell of 48 atoms whose images lie 11.6 Å apart. There, at one mean-value k-point, away from Γ, VASP relaxed ten defect structures with PBEsol, and then, with r²SCAN+rVV10, the best at each charge that the defect held. A relaxation stops, often at its first step in the second functional, once it is predicted to gain under 4 meV more in the first or 8 meV in the second, and that gain is counted. One that runs out of steps may have up to 50 meV left. The size correction (after Kumagai and Oba) uses a static permittivity of 7.0 to 7.1 by axis.", "Only the nearest neighbours are listed, so longer bonds may be left out.", "The remaining notes are on the crystal's structure and ground state.", "The gap in r²SCAN+rVV10 is typically 20 to 30% too narrow, by our tests.", "With spin–orbit coupling a gap in r²SCAN+rVV10 is usually too narrow, so it needn't be nearer the real one than the gap without."], "caution": "Some of these results are doubtful; see the notes after them.", "values": {"host_band_gap_eV": 3.27, "stable_charges": [1, 0, -1], "transition_levels": [{"charges": "+1/0", "above_valence_band_eV": 2.46, "below_conduction_band_eV": 0.81}, {"charges": "0/-1", "above_valence_band_eV": 2.59, "below_conduction_band_eV": 0.68}]}, "structure": {"cell": {"a": 6.189, "c": 12.314}, "sites": [["Mg", "8d", 0.2773, 0.25, 0.125], ["Te", "4a", 0, 0, 0], ["Se", "4b", 0, 0, 0.5]], "relaxed_in": "r²SCAN+rVV10", "starting_structure": "a calculated one from the Alexandria database"}, "ground_state": {"method": "r²SCAN+rVV10", "program": "our DFT code", "energy_above_hull_meV_per_atom": 22, "magnetic_order": "none"}, "notes_on_the_results": {"notes": ["VASP then ran HSE06 on three of the defect's structures and on the perfect cell, with the atoms held. Those are the states that were stable in r²SCAN or might become so, and the hybrid hasn't tested any other charge. The valence-band top is the perfect cell's highest level, moved by r²SCAN's step from its k-point to the true top, and the gap of 3.3 eV is HSE06's by our DFT code. These values leave out spin–orbit coupling, which narrows the ground state's gap by 0.17 eV.", "As the Fermi level rises through the gap, the defect's charge goes from +1 to 0, then −1. (+1/0) lies 2.46 eV above the valence-band top and 0.81 eV below the conduction-band bottom. (0/−1) lies 2.59 eV above the valence-band top and 0.68 eV below the conduction-band bottom.", "Counting from the valence-band top, the study from r²SCAN+rVV10's energies, in the same gap, has (+1/0) at 2.30 eV; (0/−1) at 2.63 eV.", "At a charge of +1, it has 2 Mg at 1.92 Å, where Se had 4 Mg at 2.58 Å (of which 2 Mg are now 3.95 to 4.04 Å away), and lies 1.0 Å off the site, and 2 Mg atoms have moved 0.7 Å away from the defect's site. At a charge of 0, with one unpaired electron and 61% of the atoms' spin on two Mg and two Te, it has 2 Mg at 1.92 Å, where Se had 4 Mg at 2.58 Å (of which 2 Mg are now 3.43 Å away), and lies 1.2 Å off the site. At a charge of −1, it has 2 Mg at 1.88 Å, where Se had 4 Mg at 2.58 Å (of which 2 Mg are now 3.48 to 3.61 Å away), and lies 1.7 Å off the site.", "The charge 0 is stable by only 0.06 eV, which is within this method's error, so it may not be stable at all. HSE06 often makes so wide a gap too narrow, by a few tenths of an eV or, in the widest, by over 2 eV, so levels may lie further from one edge or both than is given, and one just inside the true gap may be missed.", "The remaining notes are on the crystal's structure and ground state.", "An estimate puts this formula's other structure higher. It rests on a stored DFT result in our DFT code's r²SCAN, shifted by a fit to the scale of our DFT code's r²SCAN+rVV10. Only the shift depends on a structure that a learned potential relaxed."]}, "run_times": {"this_property": ["Our DFT code, r²SCAN single point, 2 runs (8 atoms): 7 s (36 k-points) and 9 s (144 k-points) on 4 vCPUs (AMD EPYC).", "Our DFT code, r²SCAN single point with band energies, 3 runs (8 atoms): from 10 s (36 k-points, bands at 9 k-points) to 12 s (36 k-points, bands at 49 k-points) on 4 vCPUs (AMD EPYC), summing to 33 s.", "Our DFT code, HSE06 single point with band energies (8 atoms, 3×3×3 k-mesh, bands at 2 k-points): 22 s on 16 vCPUs (AMD EPYC).", "Our DFT code, r²SCAN DFPT Γ-point phonons, permittivity and Born charges with their ground state (8 atoms, 36 k-points, further k-points of its own for the field's response): 87 s on 4 vCPUs (AMD EPYC).", "pydefect, finite-size charge corrections, 10 runs: 2 to 3 s each on 4 vCPUs (AMD EPYC), summing to 23 s.", "Its runs, timed or not, include those on the perfect crystal, and the semilocal search for the defect's structures."]}}